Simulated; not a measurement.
{"formula": "Fr2SbF8", "space_group": "C2/m", "property": "electric field gradients and quadrupole couplings", "method": {"name": "r²SCAN", "program": "dft", "known_error": "In our tests on 74 crystals, none a known magnet or with a U, 83 quadrupole couplings lay typically 10% from the measured ones, but small ones can be far off, and in four salts with nearly degenerate d orbitals Fe's Mössbauer splittings were mostly 1.6 to 3 times too large."}, "notes": ["The gradients are for atoms at rest. Vzz is the tensor's principal value of largest size. A coupling is the size of eQVzz/h, for the isotope's tabulated quadrupole moment Q (Stone, IAEA, INDC(NDS)-0833, 2021). A site's number counts its element's sites in the structure's order.", "Spin–orbit coupling is left out, which can move the gradients at and beside Sb. In our tests it moved some heavy elements' by next to nothing, and Bi's in Bi₂Se₃ by over half.", "We haven't compared a gradient at Fr with measurement, so the known error doesn't cover it.", "The gradients are those of the magnetic state, whose order, uneven filling of the orbitals or slight distortion can give a site a gradient or an asymmetry that the structure's symmetry forbids. Where it makes a site's atoms differ, the largest is given. An NQR line leaves out the hyperfine field of that order, which would split it.", "The remaining notes are on the crystal's structure and ground state.", "Nearly all the compounds of Fr from which the hull is built are copies of like elements' compounds, so a missing competing phase is likelier than usual.", "Where the moments lie on non-metals, the gap in r²SCAN can be far narrower than a hybrid functional's.", "r²SCAN can choose the wrong magnetic order, or give one to a crystal that really has none."], "caution": "The crystal's structure or ground state is in some doubt; see the notes after the results.", "structure": {"cell": {"a": 12.534, "b": 8.82, "c": 5.33, "beta": 112.41}, "sites": [["Fr", "4i", 0.3247, 0, 0.7117], ["Sb", "2a", 0, 0, 0], ["F", "4i", 0.0887, 0, 0.7827], ["F", "4i", 0.4403, 0, 0.3136], ["F", "8j", 0.0994, 0.1515, 0.2222]], "relaxed_in": "r²SCAN", "starting_structure": "a guess, made by putting other elements into another crystal's structure, with its cell estimated from like compounds, by learned potentials and a fit to DFT's volumes"}, "values": {"sites": {"Fr": {"Vzz_1e21_V_per_m2": -18.6, "asymmetry": 0.4}, "Sb": {"Vzz_1e21_V_per_m2": -3.14, "asymmetry": 0.26, "Vzz_axis": "at 15° to its shortest bond (to F)", "isotope": "121Sb", "quadrupole_coupling_size_MHz": 41.2, "highest_NQR_line_MHz": 12.2}, "F1": {"Vzz_1e21_V_per_m2": 15.9, "asymmetry": 0.01}, "F2": {"Vzz_1e21_V_per_m2": 25.5, "asymmetry": 0.06}, "F3": {"Vzz_1e21_V_per_m2": 15.2, "asymmetry": 0.06}}}, "ground_state": {"method": "r²SCAN", "program": "dft", "energy_above_hull_meV_per_atom": 45, "magnetic_order": "ferromagnetic", "kind_of_order_is_decided_in_this_method": false}, "notes_on_the_results": {"notes": ["By Löwdin's projections, Sb's p orbital along the axis of Vzz holds 0.49 electrons, and the two across it 0.48 each on average. These counts move charge from anions to cations, so they compare only between sites with like neighbours, and to about 0.03 electron. In our tests an imbalance of under 0.2 electron followed the gradient poorly.", "The remaining notes are on the crystal's structure and ground state.", "The magnetic order is undecided, since the lowest states are too close to rank with confidence."]}, "run_times": {"this_property": ["r²SCAN single point with electric field gradients (11 atoms, 144 k-points, spin-polarised): 21 s on 16 vCPUs (Intel Xeon).", "r²SCAN single point (11 atoms, 144 k-points, spin-polarised): 24 s on 16 vCPUs (Intel Xeon).", "Together these used 12 vCPU-minutes."]}}